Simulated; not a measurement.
{"title": "Bi (second layer) + Si (top layer) → Bi (top layer) + Si (second layer), on Si(001)-2×1, strained by −3.0% in its plane", "sort": "direct exchange between the top two layers", "process": "epitaxy on Si from the vapour, or its doping, pretreatment or contamination", "equation": "Bi (second layer) + Si (top layer) → Bi (top layer) + Si (second layer)", "surface": "Si(001)-2×1, strained by −3.0% in its plane: rows of dimers, eight to a cell. It is clean.", "series": [{"series": "direct exchange between the top two layers, as the dopant changes (crystal: Si; face: (001)-2×1; cover: none; strain: strained by −3.0% in its plane)", "what_changes": "the dopant", "here": "Bi"}, {"series": "direct exchange between the top two layers, as the strain changes (dopant: Bi; crystal: Si; face: (001)-2×1; cover: none)", "what_changes": "the strain", "here": "strained by −3.0% in its plane"}], "method": {"slab": "The slab has 7 atomic layers, and was built, before its strain, at the bulk's r²SCAN+rVV10 lattice constants. Its lowest two layers are held, as is the underside's ending of H. The top's reconstruction and cover were chosen, and weren't tested against others. For this record DFT relaxed all but the 64 held atoms of the slab's 144 (BiSi₁₁₁H₃₂), in a periodic cell of 14.91 by 14.91 Å at 90° (2.22 nm²) that is 22.5 Å high.", "dft": "Plane-wave PAW DFT in our DFT code, with a cutoff of 510 eV (around which the plane waves fade out), the single k-point (0.25, 0.25), Gaussian smearing of 0.02 eV and a dipole correction. Structures were converged on r²SCAN+rVV10's own forces, to 0.03 eV/Å unless a doubt says otherwise, by our optimiser, in which a learned potential only chooses the next point. Each energy is then a single point with a search for lower electronic states, magnetic ones included. The values in HSE06-D3(BJ), rev-vdW-DF2 and RPBE are such single points on r²SCAN+rVV10's structures, and not those methods' own minima or saddles. RPBE has no dispersion term, so can put a state that dispersion binds, as it does a large adsorbed molecule, far too high.", "search": "Paths were searched with the potential PET-MAD (PET-MAD-S 1.6, learned from r²SCAN without spin), with D3(BJ) added. It relaxed 32 chains of images to 2 given ends, and found 30 paths, repeats included. 3 of the lowest paths were then tried in DFT. The record gives one that runs downhill from the gas if there is one, and otherwise the lowest, preferring those without side reactions. Each saddle has a negative curvature in DFT, and was followed down on both sides. A lower path, or another reaction altogether, may exist.", "zero_point_terms": "They are harmonic, from the vibrations of 7 atoms at and around the reacting bonds, with all the others held. Each is for r²SCAN+rVV10's own states, and needn't suit a method whose value is between others.", "warnings": "The optimiser's points go through the program's interface for dynamics, which can warn of a trajectory's energy whenever the search jumps to an unrelated structure. A real change of electronic state at a given structure shows against its single point, and is then listed as a doubt."}, "known_errors": ["This sort of step hasn't been checked against measurements. Where 17 of our saddles' energies from the gas were set against experiments, mostly for small molecules on silicon and metals, r²SCAN+rVV10 was off by 0.38 eV on average (70% of their mean size), and too low in 16. On the same structures the error was 0.30 eV (55%) in rev-vdW-DF2, 0.28 eV (51%) in RPBE.", "In 94 random steps of this kind, a second search with two to four times the tries found a path more than 0.1 eV lower, or one with no barrier, in 6, where barriers averaged 1.0 eV. Six slower ones hadn't ended, and neither search can find a mechanism that wasn't among its routes.", "On our structures, mostly of non-metals, VASP's single points repeated 133 of r²SCAN+rVV10's barriers to 0.008 eV on average (1% of their mean size), and 159 reaction energies to 0.012 eV (1%). A finer k-mesh moved such values by under 0.01 eV on average (under 1%), and by 0.17 eV at most.", "Energies are electronic ones, extrapolated to no smearing, with no zero-point, thermal or entropy terms and no spin–orbit coupling. They hold for this slab and coverage, and the slab's size wasn't varied for this case."], "reacting_bonds": {"site_and_mechanism": "the two bonded atoms swap places directly, with no adatom or vacancy to help"}, "outcome": "4 saddles were found on the path.", "values": [{"quantity": "barrier", "definition": "The energy of saddle 4 less that of intermediate 4. It's the path's largest rise from a minimum to a later saddle.", "eV": {"r²SCAN+rVV10": 0.52, "HSE06-D3(BJ)": 0.64, "rev-vdW-DF2": 0.45, "RPBE": 0.49}, "agreement": "The slab's 3 methods with dispersion span 0.19 eV, or 37% of r²SCAN+rVV10's value.", "zero_point_term_to_add_eV": {"r²SCAN+rVV10": -0.02}}, {"quantity": "reverse barrier", "definition": "The energy of saddle 1 less that of the path's end. It's the largest such rise on the way back from the path's end.", "eV": {"r²SCAN+rVV10": 1.99, "HSE06-D3(BJ)": 2.04, "rev-vdW-DF2": 1.72, "RPBE": 1.72}, "agreement": "The slab's 3 methods with dispersion span 0.32 eV, or 16% of r²SCAN+rVV10's value.", "zero_point_term_to_add_eV": {"r²SCAN+rVV10": -0.04}}, {"quantity": "reaction energy", "definition": "The energy of the path's end less that of the surface before the step. It's negative where the step releases energy. The product is the minimum in which this path ends, and may not be the lowest.", "eV": {"r²SCAN+rVV10": -1.8, "HSE06-D3(BJ)": -1.7, "rev-vdW-DF2": -1.65, "RPBE": -1.7}, "agreement": "The slab's 3 methods with dispersion agree on the sign, and span 0.15 eV, or 8% of r²SCAN+rVV10's value. RPBE, without dispersion, has the same sign as r²SCAN+rVV10.", "zero_point_term_to_add_eV": {"r²SCAN+rVV10": 0.02}}], "rate_constants": {"about": "log₁₀ of rates in s⁻¹ over one saddle at one site, by harmonic transition-state theory. Each takes its method's energies, and r²SCAN+rVV10's quantum vibrations of the atoms that the zero-point terms cover, with those under 50 cm⁻¹ raised to that. The spread is that of the methods with dispersion. It isn't the whole error, since tunnelling, other paths, anharmonic motion and the other atoms' entropy are left out. None is given where a barrier is too low for the theory, or from a molecule that the method binds by under 3kT. They haven't been checked against measurements, and aren't rates of growth or etching.", "tables": [{"of": "From intermediate 4 over saddle 4.", "rates": [{"celsius": 400, "log10_per_second": {"r²SCAN+rVV10": 9.2, "HSE06-D3(BJ)": 8.3, "rev-vdW-DF2": 9.7, "RPBE": 9.3}, "spread_in_decades": 1.4}, {"celsius": 600, "log10_per_second": {"r²SCAN+rVV10": 10.0, "HSE06-D3(BJ)": 9.4, "rev-vdW-DF2": 10.5, "RPBE": 10.2}, "spread_in_decades": 1.1}, {"celsius": 800, "log10_per_second": {"r²SCAN+rVV10": 10.6, "HSE06-D3(BJ)": 10.0, "rev-vdW-DF2": 10.9, "RPBE": 10.7}, "spread_in_decades": 0.9}, {"celsius": 1000, "log10_per_second": {"r²SCAN+rVV10": 11.0, "HSE06-D3(BJ)": 10.5, "rev-vdW-DF2": 11.3, "RPBE": 11.1}, "spread_in_decades": 0.8}]}, {"of": "Backwards from the path's end over saddle 1.", "rates": [{"celsius": 400, "log10_per_second": {"r²SCAN+rVV10": -1.6, "HSE06-D3(BJ)": -2.0, "rev-vdW-DF2": 0.4, "RPBE": 0.4}, "spread_in_decades": 2.4}, {"celsius": 600, "log10_per_second": {"r²SCAN+rVV10": 1.8, "HSE06-D3(BJ)": 1.5, "rev-vdW-DF2": 3.4, "RPBE": 3.3}, "spread_in_decades": 1.9}, {"celsius": 800, "log10_per_second": {"r²SCAN+rVV10": 3.9, "HSE06-D3(BJ)": 3.7, "rev-vdW-DF2": 5.2, "RPBE": 5.2}, "spread_in_decades": 1.5}, {"celsius": 1000, "log10_per_second": {"r²SCAN+rVV10": 5.4, "HSE06-D3(BJ)": 5.2, "rev-vdW-DF2": 6.5, "RPBE": 6.4}, "spread_in_decades": 1.3}]}]}, "notes": ["Where two minima follow each other on the path, the saddle between them wasn't located. They can differ in conformation or in bonding.", "HSE06-D3(BJ)'s values are less sure, since the program warned of the surface before the step, saddle 1, intermediate 2, saddle 2, intermediate 3, saddle 3, intermediate 4, saddle 4 and the path's end (dispersion reference change, gap may close)."], "states": {"about": "All of these are r²SCAN+rVV10's, unless a key names another method. An atom's number is its place in the cell, and a bonded neighbour is any atom within about 1.3 times the sum of the covalent radii, which at a saddle can be a mere contact. Energies count from the surface before the step, with any arriving gas far away. An imaginary wavenumber is from DFT's curvature along a direction that the optimiser's model gave, so its size is a lower limit. Bader's charges are left out where their basins were doubtful, and on a slab with covalent bonds between like atoms, where their signs can mislead. Löwdin's are on another scale, and are too positive by the electrons that their orbitals miss, as their mean shows. Atoms' moments are Hirshfeld's. A slab's gap and edges are those of the whole thin slab at its k-points, surface states and underside included, so they aren't the material's own. Those points omit Γ, so they can overstate even the slab's gap, and serve only to compare states. The dipole is the whole cell's, and is positive where its positive end is on top.", "in_order": [{"state": "the surface before the step", "is": "a minimum", "energy_eV": 0.0, "bonded_neighbours_Å": {"Si7": "Si19 2.40, Si8 2.42, Bi23 2.70", "Bi23": "Si11 2.61, Si38 2.66, Si7 2.70, Si39 2.70"}, "loewdin_charges_e": {"Si7": -0.1, "Bi23": 0.29, "mean of all atoms": 0.04}, "moments_muB": {"cell": 1.0, "Si8": 0.55}, "gap_eV": {"r²SCAN+rVV10": 0.54, "HSE06-D3(BJ)": 0.86}, "band_edges_from_the_vacuum_eV": {"r²SCAN+rVV10": {"highest_filled": -5.12, "lowest_empty": -4.58}, "HSE06-D3(BJ)": {"highest_filled": -5.22, "lowest_empty": -4.36}}, "dipole_e_Å": -0.33}, {"state": "the path's start", "is": "a minimum", "energy_eV": 0.0}, {"state": "saddle 1", "is": "a saddle", "energy_eV": 0.19, "imaginary_wavenumber_per_cm": 99, "bonded_neighbours_Å": {"Si7": "Si8 2.36, Si19 2.42, Bi23 2.68", "Bi23": "Si11 2.60, Si7 2.68, Si38 2.73, Si39 3.14"}, "loewdin_charges_e": {"Si7": -0.11, "Bi23": 0.32, "mean of all atoms": 0.04}, "moments_muB": {"cell": 1.0, "Si8": 0.27}, "gap_eV": {"r²SCAN+rVV10": 0.33, "HSE06-D3(BJ)": 0.53}, "dipole_e_Å": -0.32, "other_bonds_since_the_reactants": "Si11–Si39 formed"}, {"state": "intermediate 1", "is": "a minimum", "energy_eV": -0.04, "other_bonds_since_the_reactants": "Si11–Si39 formed, and Bi23–Si39 parted"}, {"state": "intermediate 2", "is": "a minimum", "energy_eV": -0.38, "bonded_neighbours_Å": {"Si7": "Si19 2.35, Si8 2.36, Si39 2.42, Bi23 2.64", "Bi23": "Si7 2.64, Si11 2.67, Si38 2.79, Si22 3.35"}, "loewdin_charges_e": {"Si7": 0.07, "Bi23": 0.23, "mean of all atoms": 0.04}, "moments_muB": {"cell": 1.0, "Si8": 0.55}, "gap_eV": {"r²SCAN+rVV10": 0.71, "HSE06-D3(BJ)": 1.07}, "dipole_e_Å": -0.14, "other_bonds_since_the_reactants": "Si7–Si39 formed, and Bi23–Si39 parted"}, {"state": "saddle 2", "is": "a saddle", "energy_eV": 0.06, "imaginary_wavenumber_per_cm": 71, "bonded_neighbours_Å": {"Si7": "Si19 2.39, Si39 2.39, Si8 2.47, Si38 2.76, Bi23 2.64", "Bi23": "Si11 2.61, Si7 2.64, Si38 3.19"}, "loewdin_charges_e": {"Si7": 0.06, "Bi23": 0.23, "mean of all atoms": 0.04}, "moments_muB": {"cell": 1.0, "Bi23": 0.32, "Si11": 0.22}, "gap_eV": {"r²SCAN+rVV10": 0.43, "HSE06-D3(BJ)": 0.64}, "dipole_e_Å": -0.1, "other_bonds_since_the_reactants": "Si7–Si38, Si7–Si39 and Si8–Si39 formed, and Bi23–Si39 parted"}, {"state": "intermediate 3", "is": "a minimum", "energy_eV": -0.61, "bonded_neighbours_Å": {"Si7": "Si39 2.38, Si38 2.40, Si19 2.44, Si8 2.89, Bi23 2.65", "Bi23": "Si7 2.65, Si11 2.70, Si8 2.78"}, "loewdin_charges_e": {"Si7": 0.07, "Bi23": 0.23, "mean of all atoms": 0.04}, "moments_muB": {"cell": 1.0, "Si11": 0.2, "Si12": 0.14, "Si8": 0.13}, "gap_eV": {"r²SCAN+rVV10": 0.44, "HSE06-D3(BJ)": 0.65}, "dipole_e_Å": -0.06, "other_bonds_since_the_reactants": "Si7–Si38, Si7–Si39, Si8–Bi23 and Si8–Si39 formed, and Bi23–Si38 and Bi23–Si39 parted"}, {"state": "saddle 3", "is": "a saddle", "energy_eV": -0.6, "imaginary_wavenumber_per_cm": 103, "bonded_neighbours_Å": {"Si7": "Si39 2.38, Si38 2.40, Si19 2.45, Bi23 2.65", "Bi23": "Si7 2.65, Si11 2.72, Si8 2.76"}, "loewdin_charges_e": {"Si7": 0.06, "Bi23": 0.24, "mean of all atoms": 0.04}, "moments_muB": {"cell": 1.0, "Si8": 0.29, "Si11": 0.13, "Si12": 0.11}, "gap_eV": {"r²SCAN+rVV10": 0.44, "HSE06-D3(BJ)": 0.66}, "dipole_e_Å": -0.05, "other_bonds_since_the_reactants": "Si7–Si38, Si7–Si39 and Si8–Bi23 formed, and Si7–Si8, Bi23–Si38 and Bi23–Si39 parted"}, {"state": "intermediate 4", "is": "a minimum", "energy_eV": -0.75, "bonded_neighbours_Å": {"Si7": "Si38 2.37, Si39 2.37, Si19 2.46, Bi23 2.65", "Bi23": "Si7 2.65, Si11 2.72, Si8 2.82"}, "loewdin_charges_e": {"Si7": 0.04, "Bi23": 0.23, "mean of all atoms": 0.04}, "moments_muB": {"cell": 1.0, "Si8": 0.58}, "gap_eV": {"r²SCAN+rVV10": 0.8, "HSE06-D3(BJ)": 1.16}, "dipole_e_Å": -0.08, "other_bonds_since_the_reactants": "Si7–Si38, Si7–Si39 and Si8–Bi23 formed, and Si7–Si8, Bi23–Si38 and Bi23–Si39 parted"}, {"state": "saddle 4", "is": "a saddle", "energy_eV": -0.23, "imaginary_wavenumber_per_cm": 100, "bonded_neighbours_Å": {"Si7": "Si39 2.28, Si38 2.32, Si11 2.47, Bi23 2.74", "Bi23": "Si7 2.74, Si11 2.78, Si8 2.78"}, "loewdin_charges_e": {"Si7": 0.03, "Bi23": 0.26, "mean of all atoms": 0.04}, "moments_muB": {"cell": 1.0, "Si8": 0.56}, "gap_eV": {"r²SCAN+rVV10": 0.4, "HSE06-D3(BJ)": 0.64}, "dipole_e_Å": -0.15, "other_bonds_since_the_reactants": "Si7–Si11, Si7–Si38, Si7–Si39 and Si8–Bi23 formed, and Si7–Si8, Si7–Si19, Bi23–Si38 and Bi23–Si39 parted"}, {"state": "the path's end", "is": "a minimum", "energy_eV": -1.8, "bonded_neighbours_Å": {"Si7": "Si11 2.30, Si39 2.34, Si38 2.34, Bi23 2.68", "Bi23": "Si19 2.68, Si7 2.68, Si8 2.74"}, "loewdin_charges_e": {"Si7": -0.01, "Bi23": 0.2, "mean of all atoms": 0.04}, "moments_muB": {"cell": 1.0, "Si8": 0.59}, "gap_eV": {"r²SCAN+rVV10": 0.73, "HSE06-D3(BJ)": 1.09}, "dipole_e_Å": -0.14, "other_bonds_since_the_reactants": "Si7–Si11, Si7–Si38, Si7–Si39, Si8–Bi23 and Si19–Bi23 formed, and Si7–Si8, Si7–Si19, Si11–Bi23, Bi23–Si38 and Bi23–Si39 parted"}]}, "structures": {"about": "Positions in Å of the reacting groups and the atoms that hold them, with the vacuum along +z. The slab is periodic in its plane, so two bonded atoms may be printed a cell apart. The minima and saddles are r²SCAN+rVV10's.", "the path's start": "Si7 8.21 3.37 15.85; Si8 10.50 3.68 15.14; Si11 8.64 7.63 14.83; Si19 7.63 1.94 14.01; Bi23 7.39 5.40 14.28; Si38 5.39 5.61 12.54; Si39 9.37 5.59 12.45", "saddle 1": "Si7 8.28 3.17 15.86; Si8 10.37 3.70 14.91; Si11 8.69 7.30 14.57; Si19 7.63 1.79 13.98; Bi23 7.05 5.29 14.78; Si38 5.48 5.56 12.56; Si39 9.27 5.74 12.60", "saddle 2": "Si7 7.84 4.46 14.19; Si8 10.19 3.96 14.74; Si11 8.39 7.52 14.96; Si19 7.43 2.15 13.80; Bi23 6.47 5.99 15.85; Si38 5.70 5.52 12.80; Si39 9.31 5.48 12.60", "saddle 3": "Si7 7.54 4.63 13.87; Si8 10.32 4.05 14.99; Si11 8.82 7.37 15.04; Si19 7.42 2.19 13.74; Bi23 8.18 5.10 16.39; Si38 5.61 5.46 12.70; Si39 9.33 5.54 12.59", "saddle 4": "Si7 7.61 5.43 13.68; Si8 10.64 3.93 15.26; Si11 8.49 7.20 15.16; Si19 7.51 2.14 13.91; Bi23 8.15 4.66 16.25; Si38 5.56 5.57 12.63; Si39 9.47 5.52 12.36", "the path's end": "Si7 7.56 5.58 13.91; Si8 10.69 3.73 15.15; Si11 8.50 7.53 14.70; Si19 7.55 1.89 13.91; Bi23 8.03 3.74 15.80; Si38 5.58 5.61 12.66; Si39 9.37 5.55 12.43"}, "run_times": ["r²SCAN+rVV10 relaxation in our DFT code, with the learned potential PET-MAD choosing the steps, 5 runs (144 atoms): 266 to 1,041 s each on 16 vCPUs (AMD EPYC).", "r²SCAN+rVV10 single point in our DFT code, with a search for lower electronic states, 15 runs (144 atoms): 171 to 643 s each on 16 vCPUs (AMD EPYC, Intel Xeon, Intel Xeon 6975P-C).", "search for the step's paths with the learned potential PET-MAD and D3(BJ) (144 atoms): 6,076 s on 16 vCPUs (AMD EPYC).", "r²SCAN+rVV10 search for saddles and their ends in our DFT code, with the learned potential PET-MAD choosing the steps (144 atoms): 31,368 s on 16 vCPUs (Intel Xeon).", "rev-vdW-DF2 single point in our DFT code, with a search for lower electronic states (144 atoms): 350 s on 16 vCPUs (Intel Xeon).", "RPBE single point in our DFT code, with a search for lower electronic states (144 atoms): 72 s on 16 vCPUs (AMD EPYC).", "HSE06-D3(BJ) single point in our DFT code, with a search for lower electronic states (144 atoms): 28 s on one H100.", "rev-vdW-DF2 single points on 8 structures in our DFT code, with a search for lower electronic states (144 atoms): 980 s on 16 vCPUs (AMD EPYC).", "RPBE single points on 8 structures in our DFT code, with a search for lower electronic states (144 atoms): 833 s on 16 vCPUs (AMD EPYC).", "HSE06-D3(BJ) single points on 8 structures in our DFT code, with a search for lower electronic states (144 atoms): 173 s on one H100.", "r²SCAN+rVV10 force constants by finite differences in our DFT code, 9 runs (144 atoms): 1,359 to 2,731 s each on 16 vCPUs (AMD EPYC, Intel Xeon)."]}